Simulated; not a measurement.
{"formula": "Yb5Sn3", "space_group": "P6_3/mcm", "property": "a calculation that gave no result", "of": {"calculation": "the analysis of the Fermi level"}, "method": {"name": "the analysis of the Fermi level, for the crystal as relaxed in r²SCAN", "program": "dft"}, "notes": ["The remaining notes are on the crystal's structure and ground state.", "r²SCAN binds trivalent Yb too weakly, by about 0.6 eV for each Yb atom beyond its usual error, and divalent YbCl₂ by 0.4, in our tests against measurement. It also puts Yb's filled 4f levels too high, which narrows the gap of a compound of divalent Yb or closes it."], "caution": "The crystal's structure or ground state is in some doubt; see the notes after the results.", "structure": {"cell": {"a": 9.1, "c": 6.723}, "sites": [["Yb", "4d", "1/3", "2/3", 0], ["Yb", "6g", 0.2756, 0, 0.25], ["Sn", "6g", 0.6225, 0, 0.25]], "relaxed_in": "r²SCAN", "starting_structure": "a calculated one from the Materials Project"}, "ground_state": {"method": "r²SCAN", "program": "dft", "energy_above_hull_meV_per_atom": 10, "magnetic_order": "ferrimagnetic", "kind_of_order_is_decided_in_this_method": false}, "notes_on_the_results": {"notes": ["The DFT code has no result, since this run didn't finish.", "The remaining notes are on the crystal's structure and ground state.", "The magnetic order is undecided, since the lowest states are too close to rank with confidence. DFT often gives a metal weak moments that the real one lacks, so this one's may not be real.", "Spin–orbit coupling takes the ground state's density of states at the Fermi level from 2.57 to 5.51 per eV per atom. So large a change may come from a sharp peak, and is then unreliable.", "Spin–orbit coupling takes the ground state's largest spin moment from 0.27 to 0.18 μB."]}, "run_times": {"this_calculation": ["r²SCAN single point with density of states, with its SCF unconverged, 2 runs (16 atoms, 810-point k-mesh for the density of states, spin-polarised): 38 min (150 k-points) and 3.9 h (392 k-points) on 16 vCPUs (Intel Xeon).", "r²SCAN single point with density of states (16 atoms, 150 k-points, 810-point k-mesh for the density of states, spin-polarised): 64 min on 32 vCPUs (Intel Xeon).", "r²SCAN single point with density of states, out of memory (16 atoms, 392 k-points, 810-point k-mesh for the density of states, spin-polarised): 3 s on 32 vCPUs (AMD EPYC).", "r²SCAN single point with density of states, unfinished (16 atoms, 392 k-points, 810-point k-mesh for the density of states, spin-polarised): 5.0 h on 16 vCPUs (Intel Xeon).", "Together these used 188 vCPU-hours."]}}